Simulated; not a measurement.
{"material": "amorphous SiO₂/largely crystalline HfO₂ with an oxide layer of 50% Al and 50% Tc", "family": "dipole layers between amorphous silica and largely crystalline hafnia", "design": {"dopant": "Tc", "codopant": "Al", "share": 50}, "added_cations_1e14_per_cm2": {"Al": 3.63, "Tc": 3.63}, "method": "Learned potentials made this structure. NEP89 quenched the two films, and PET-MAD relaxed them, and then, with every mass set to 25 u, melted the middle of the stack at 5000 K, held it at 3200 K for 4.5 ps, cooled it to 1400 K in 9 ps and then to 100 K, and relaxed it. r²SCAN at 500 eV (PAW, Γ point, dipole correction) then relaxed it for up to 12 steps, towards 0.12 eV/Å. Atoms tagged 0 stayed where the potentials put them, and those tagged 2 moved as one body. The undoped stacks' and crystalline oxides' values were calculated beforehand in the DFT code, with the same PAW files. A threshold shift is the vacuum step of a blank, which is the same stack with a layer of HfO₂, less this stack's. In trials with Tc alone, no chain of bonds joined the silica to the hafnia in 8 of 11 cells. The shift of such a cell is that of two separate faces with the oxide between them, and not of a bonded gate stack.", "check_against_measurements": "This method missed its check: for six elements, differences between mean shifts were 0.32 V off, where 0.25 was allowed and predicting no change gives 0.44. That supports a large change's direction, and not its size. The other quantities are unchecked. Measured with Al alone, in other stacks: +40 mV for each 10¹⁴/cm² (Suarez-Segovia et al., IEEE Electron Device Letters), and +0.12 V for 0.56 nm of its oxide (Zheng et al., IEEE Transactions on Electron Devices, 2022). No measured shift was compared for Tc.", "limits": "There is no silicon channel, gate metal or fixed charge, and the layer was put at the interface by hand. The potentials have no explicit long-range electrostatics. PET-MAD's energies favour large dipoles more than r²SCAN's do, so it probably exaggerates differences between layers. The slab's free faces can set its gap. The melt's height is fixed by an assumed volume for each oxide, which the added thickness mostly repeats.", "note": "This is one small glass. Its step scatters from glass to glass by 0.6 to 1.2 V, depending on the layer, so only the mean of many is a prediction. A state's shares are as the DFT code divides it among the atoms, and another division would give other shares.", "zero_of_the_shifts": "The blank only adds HfO₂ to HfO₂, which should shift nothing, yet its vacuum step lies 0.26 ± 0.05 V from that of the stack with no layer, for an unknown cause. So the zero of these shifts is unsure by about that much, and those from the blank were mostly more negative than the measured ones.", "r2SCAN": {"vacuum_step_hafnia_less_silica_eV": -2.377, "slab_gap_eV": 1.289, "highest_filled_state_shares": {"O": 0.95, "Si": 0.02, "Hf": 0.0, "Al": 0.02, "Tc": 0.0}, "lowest_empty_state_shares": {"O": 0.49, "Si": 0.0, "Hf": 0.01, "Al": 0.01, "Tc": 0.49}, "threshold_shift_V": 0.981, "largest_force_left_eV_per_angstrom": 1.15, "dopants": {"Al": {"effective_coordination_number": 4.09, "oxygen_bond_angstrom": 1.786, "share_of_its_oxygens_on_Si": 0.25, "share_of_its_oxygens_on_Hf": 0.5}, "Tc": {"effective_coordination_number": 3.86, "oxygen_bond_angstrom": 1.715, "share_of_its_oxygens_on_Si": 0.06, "share_of_its_oxygens_on_Hf": 0.31}}, "Si_O_Si_bridges": 44, "oxygens_on_one_Si": 8, "O_O_bonds": 0}, "structure_from_the_learned_potentials": {"cell_angstrom": [10.5, 10.5, 30.0], "elements": "O O Si O Si O O O O O Si Si O O O O O O O Si O O Si O O O O O Si O O O O Si O Si O Si O O Si O O O Si O O O Si O Si Si Si Si Si O O O O O O O O O Si Si Si Si O Si O Si O O O Hf O O O O O O O Hf Hf O O O O O Hf Hf O O O O O O Hf Hf O O Hf O Hf O O Hf Hf O Hf Hf O O Hf O Hf O O Hf O O O O O O Hf O Hf O O Hf O O O Hf O Hf Hf O O Hf Hf O O Al O Tc O O Al O Al O O O O O O O O O Tc Al O O Tc O Tc O O O", "tags": "1110110010000111110001001100101010111010100110110100000000110000011111112122121211122221112122111121111112211221122212222121222211221112112221121111111111111111111111111111", "positions_angstrom": [[0.298, 1.3, 12.868], [10.306, 3.92, 9.16], [2.207, 0.584, 9.328], [2.556, 7.418, 8.537], [1.723, 3.598, 17.66], [4.999, 2.389, 16.594], [2.048, 0.667, 7.71], [3.734, 3.728, 5.776], [1.74, 9.559, 9.645], [0.396, 8.59, 7.492], [4.088, 7.032, 8.186], [5.14, 9.681, 6.657], [4.251, 5.845, 7.099], [8.512, 7.312, 14.517], [5.172, 10.355, 11.767], [5.368, 8.421, 18.591], [0.048, 7.539, 9.804], [0.788, 6.204, 11.798], [7.866, 5.01, 7.387], [4.957, 4.532, 6.46], [5.914, 10.472, 7.859], [8.252, 10.496, 9.124], [1.022, 4.642, 8.35], [4.654, 8.32, 7.396], [6.443, 1.485, 10.173], [6.394, 8.844, 10.011], [7.579, 8.41, 7.688], [7.849, 2.363, 8.126], [0.114, 2.796, 10.32], [9.134, 9.117, 5.615], [6.631, 1.657, 14.14], [1.551, 3.405, 7.438], [7.178, 4.295, 9.753], [1.189, 8.236, 8.84], [6.959, 8.548, 12.642], [9.963, 6.998, 11.255], [4.585, 7.841, 11.714], [7.139, 3.821, 8.206], [3.305, 5.45, 11.641], [9.204, 5.132, 5.244], [1.776, 5.093, 11.154], [6.347, 9.361, 5.582], [3.873, 10.435, 5.984], [1.996, 5.141, 9.519], [5.818, 8.9, 11.554], [7.524, 7.031, 5.501], [6.01, 5.718, 11.618], [1.12, 1.615, 9.903], [2.306, 0.413, 6.126], [3.696, 0.989, 9.899], [7.704, 5.474, 5.839], [7.001, 9.549, 8.682], [0.225, 5.644, 5.632], [2.143, 3.384, 5.896], [7.676, 8.526, 6.062], [5.615, 3.677, 7.677], [6.231, 4.824, 5.432], [2.024, 1.841, 5.393], [4.74, 6.457, 9.522], [9.133, 2.114, 10.517], [0.423, 7.21, 5.176], [0.58, 5.734, 7.225], [1.295, 9.807, 5.46], [1.266, 4.502, 5.067], [0.193, 8.676, 5.9], [4.606, 6.324, 11.14], [7.391, 4.942, 11.232], [7.943, 1.534, 9.545], [8.692, 5.955, 11.142], [8.399, 8.519, 13.44], [4.86, 2.458, 11.923], [4.99, 1.23, 10.914], [9.171, 6.896, 23.098], [8.562, 4.872, 16.22], [7.421, 9.648, 24.872], [5.674, 8.36, 24.492], [7.444, 3.812, 12.373], [2.175, 4.376, 22.908], [0.574, 2.948, 20.545], [3.925, 1.966, 24.931], [2.025, 8.429, 16.015], [6.656, 10.019, 16.41], [3.967, 5.568, 21.196], [9.177, 3.117, 24.496], [0.423, 0.532, 23.398], [5.679, 4.368, 22.912], [0.427, 1.966, 24.925], [4.904, 7.958, 15.887], [0.36, 0.19, 21.21], [5.742, 2.927, 19.265], [9.172, 8.36, 24.491], [9.16, 9.23, 20.742], [3.918, 9.65, 24.866], [7.422, 7.208, 24.919], [3.971, 0.339, 21.278], [3.321, 0.179, 16.976], [0.588, 8.282, 20.381], [3.926, 8.307, 20.92], [7.423, 5.777, 23.392], [0.21, 1.295, 19.312], [5.867, 5.972, 19.493], [3.917, 3.076, 21.105], [5.67, 9.529, 20.825], [10.158, 7.076, 17.096], [2.126, 9.538, 20.762], [3.92, 7.21, 24.918], [3.923, 4.405, 24.864], [2.165, 4.362, 20.742], [4.024, 1.726, 19.68], [0.418, 9.651, 24.863], [3.921, 5.779, 23.392], [9.402, 3.255, 16.815], [9.034, 2.697, 18.958], [7.427, 1.964, 24.933], [3.924, 0.532, 23.404], [0.425, 4.407, 24.86], [7.366, 1.594, 19.645], [5.677, 9.618, 22.914], [2.174, 6.898, 23.094], [5.677, 3.114, 24.499], [2.176, 1.646, 23.11], [8.972, 0.188, 19.368], [5.673, 6.892, 23.102], [2.621, 3.91, 16.302], [2.17, 9.622, 22.908], [9.175, 4.371, 22.909], [2.176, 3.118, 24.494], [5.676, 1.643, 23.117], [5.755, 4.281, 20.796], [7.352, 0.284, 21.279], [9.174, 1.647, 23.112], [7.424, 0.529, 23.405], [8.89, 5.391, 19.305], [8.899, 7.757, 19.401], [2.689, 8.551, 18.68], [2.172, 8.362, 24.488], [2.222, 5.99, 19.376], [4.001, 6.885, 19.575], [0.422, 5.781, 23.386], [7.428, 4.404, 24.867], [9.167, 9.622, 22.912], [9.269, 4.083, 20.753], [0.062, 6.583, 18.9], [0.423, 7.211, 24.914], [5.02, 3.92, 14.31], [6.138, 2.868, 13.05], [2.792, 3.37, 18.875], [4.424, 3.806, 15.923], [0.993, 3.665, 11.439], [2.223, 0.668, 19.498], [7.673, 0.706, 15.069], [7.481, 5.497, 21.337], [7.567, 6.651, 19.949], [0.389, 5.423, 21.211], [0.063, 3.029, 15.12], [0.543, 4.66, 17.883], [7.15, 8.201, 20.897], [0.826, 2.238, 17.562], [0.542, 10.085, 17.828], [5.656, 0.429, 19.328], [7.363, 7.342, 16.979], [8.516, 9.928, 14.238], [6.073, 8.491, 16.952], [8.857, 6.577, 16.03], [9.525, 8.205, 12.258], [5.087, 5.077, 16.798], [1.012, 1.728, 14.327], [2.6, 2.258, 14.071], [2.1, 9.528, 17.264], [1.072, 0.337, 15.316], [7.504, 2.991, 21.068], [8.374, 1.673, 16.366]]}, "structure_after_r2SCAN": {"cell_angstrom": [10.5, 10.5, 30.0], "elements": "O O Si O Si O O O O O Si Si O O O O O O O Si O O Si O O O O O Si O O O O Si O Si O Si O O Si O O O Si O O O Si O Si Si Si Si Si O O O O O O O O O Si Si Si Si O Si O Si O O O Hf O O O O O O O Hf Hf O O O O O Hf Hf O O O O O O Hf Hf O O Hf O Hf O O Hf Hf O Hf Hf O O Hf O Hf O O Hf O O O O O O Hf O Hf O O Hf O O O Hf O Hf Hf O O Hf Hf O O Al O Tc O O Al O Al O O O O O O O O O Tc Al O O Tc O Tc O O O", "tags": "1110110010000111110001001100101010111010100110110100000000110000011111112122121211122221112122111121111112211221122212222121222211221112112221121111111111111111111111111111", "positions_angstrom": [[0.174, 0.462, 12.168], [10.286, 3.955, 9.162], [2.182, 0.574, 9.308], [2.556, 7.418, 8.537], [1.814, 2.969, 16.796], [5.089, 2.344, 16.032], [2.048, 0.667, 7.71], [3.734, 3.728, 5.776], [1.714, 9.558, 9.661], [0.396, 8.59, 7.492], [4.088, 7.032, 8.186], [5.14, 9.681, 6.657], [4.251, 5.845, 7.099], [8.265, 7.4, 14.506], [5.12, 10.352, 11.735], [5.42, 7.714, 17.326], [0.073, 7.497, 9.79], [0.799, 6.119, 11.798], [7.866, 5.01, 7.387], [4.957, 4.532, 6.46], [5.914, 10.472, 7.859], [8.254, 10.482, 9.146], [1.022, 4.642, 8.35], [4.654, 8.32, 7.396], [6.448, 1.465, 10.173], [6.349, 8.831, 9.975], [7.579, 8.41, 7.688], [7.849, 2.363, 8.126], [0.104, 2.797, 10.278], [9.134, 9.117, 5.615], [6.748, 1.605, 13.884], [1.551, 3.405, 7.438], [7.147, 4.298, 9.739], [1.189, 8.236, 8.84], [6.987, 8.616, 12.536], [10.012, 6.917, 11.206], [4.582, 7.825, 11.725], [7.139, 3.821, 8.206], [3.327, 5.411, 11.641], [9.204, 5.132, 5.244], [1.808, 5.027, 11.146], [6.347, 9.361, 5.582], [3.873, 10.435, 5.984], [2.009, 5.119, 9.521], [5.777, 8.907, 11.499], [7.524, 7.031, 5.501], [6.032, 5.735, 11.617], [1.108, 1.639, 9.831], [2.306, 0.413, 6.126], [3.676, 0.965, 9.858], [7.704, 5.474, 5.839], [7.001, 9.549, 8.682], [0.225, 5.644, 5.632], [2.143, 3.384, 5.896], [7.676, 8.526, 6.062], [5.615, 3.677, 7.677], [6.231, 4.824, 5.432], [2.024, 1.841, 5.393], [4.741, 6.46, 9.529], [9.126, 2.123, 10.507], [0.423, 7.21, 5.176], [0.58, 5.734, 7.225], [1.295, 9.807, 5.46], [1.266, 4.502, 5.067], [0.193, 8.676, 5.9], [4.61, 6.311, 11.136], [7.402, 4.966, 11.18], [7.946, 1.527, 9.534], [8.701, 5.956, 11.08], [8.418, 8.534, 13.294], [4.838, 2.467, 11.824], [4.963, 1.208, 10.846], [9.404, 6.317, 22.18], [8.815, 4.506, 15.455], [7.655, 9.069, 23.954], [5.908, 7.78, 23.574], [7.532, 3.824, 12.294], [2.409, 3.797, 21.99], [0.878, 2.354, 19.702], [4.159, 1.387, 24.013], [2.234, 7.677, 15.089], [6.722, 9.449, 15.594], [4.192, 5.001, 20.281], [9.411, 2.538, 23.578], [0.656, -0.047, 22.48], [5.913, 3.788, 21.994], [0.66, 1.387, 24.007], [5.495, 7.072, 14.726], [0.585, -0.392, 20.296], [5.919, 2.345, 18.375], [9.406, 7.781, 23.572], [9.373, 8.695, 19.872], [4.152, 9.071, 23.948], [7.656, 6.629, 24.001], [4.207, -0.212, 20.38], [3.407, -0.492, 15.965], [0.91, 7.687, 19.586], [4.205, 7.755, 19.867], [7.656, 5.198, 22.474], [0.462, 0.661, 18.454], [6.092, 5.322, 18.602], [4.118, 2.496, 20.188], [5.908, 8.996, 19.926], [10.482, 6.602, 16.424], [2.423, 8.925, 19.821], [4.154, 6.631, 24.0], [4.157, 3.826, 23.946], [2.41, 3.74, 19.851], [4.25, 1.134, 18.771], [0.652, 9.072, 23.945], [4.155, 5.2, 22.474], [9.402, 2.85, 16.242], [9.407, 2.12, 18.274], [7.661, 1.385, 24.015], [4.157, -0.047, 22.486], [0.658, 3.828, 23.942], [7.594, 1.033, 18.546], [5.91, 9.039, 21.996], [2.407, 6.319, 22.176], [5.911, 2.535, 23.581], [2.41, 1.067, 22.192], [9.206, -0.425, 18.44], [5.906, 6.313, 22.184], [2.599, 3.481, 15.406], [2.404, 9.043, 21.99], [9.409, 3.792, 21.991], [2.41, 2.539, 23.576], [5.91, 1.064, 22.199], [5.996, 3.688, 19.89], [7.604, -0.302, 20.352], [9.407, 1.067, 22.194], [7.658, -0.05, 22.487], [9.079, 4.731, 18.335], [9.279, 7.064, 18.784], [2.835, 7.901, 17.744], [2.406, 7.783, 23.57], [2.453, 5.336, 18.475], [4.24, 6.231, 18.566], [0.656, 5.202, 22.468], [7.661, 3.825, 23.949], [9.401, 9.042, 21.994], [9.474, 3.494, 19.868], [0.379, 5.984, 18.21], [0.657, 6.632, 23.996], [5.112, 3.992, 13.934], [6.24, 2.803, 12.81], [2.982, 2.75, 17.902], [4.384, 3.721, 15.436], [1.008, 3.605, 11.426], [2.481, 0.063, 18.566], [7.591, 0.501, 14.865], [7.744, 4.951, 20.41], [7.776, 6.044, 18.91], [0.603, 4.859, 20.271], [-0.576, 1.944, 14.506], [0.647, 4.025, 17.082], [7.272, 7.62, 19.776], [0.936, 1.631, 16.617], [0.744, 9.418, 17.028], [5.856, -0.189, 18.363], [7.62, 6.697, 16.708], [8.707, 9.962, 13.991], [6.41, 7.771, 15.91], [8.989, 6.234, 15.624], [9.593, 8.074, 12.276], [4.639, 5.101, 16.417], [0.625, 0.813, 13.736], [2.085, 1.634, 13.639], [2.23, 8.832, 16.293], [0.986, -0.659, 14.564], [7.701, 2.416, 20.087], [7.968, 1.335, 16.411]]}, "run_times": ["melt and quench of 2 cells with the learned potential PET-MAD, 64 runs (172 atoms): 3,551 to 6,414 s each on 4 vCPUs (AMD EPYC, Intel Xeon).", "r²SCAN relaxation, 128 runs (172 atoms): 168 to 1,793 s each on 16 vCPUs (AMD EPYC, Intel Xeon).", "HSE06 single point, 2 runs (172 atoms): 1,101 to 1,253 s each on 16 vCPUs (AMD EPYC, Intel Xeon)."]}